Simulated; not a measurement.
{"formula": "Cr3Al9Si", "space_group": "P6_3/mmc", "property": "Bader charges", "method": {"name": "r²SCAN, with Bader's analysis of the density", "program": "our DFT code", "known_error": "In our tests on over 100 crystals, our DFT code's and VASP's mean charges of an element differed by 0.01 e in the median, and by about 0.3 e at most, in perchlorates, where our DFT code's match a calculation with all the electrons."}, "notes": ["Sites are numbered by element in the order of the structure's list, and are given only where an element's atoms differ by 0.05 e or more.", "A range is over the atoms of one site, which the magnetic order or its distortion makes unlike.", "A Bader charge is not an oxidation state: in a salt it's usually smaller, and in an alloy it also counts how the atoms share the space.", "Our own script averages the atoms' charges, and gives any maximum of the density on a bond between two like atoms of a non-metal or metalloid to those atoms.", "Electrons between the atoms, as in an electride, count as an atom's unless the density has a maximum there.", "The remaining notes are on the crystal's structure and ground state.", "r²SCAN puts the magnetic metals Cr, Fe and Co too low in energy beside many of their compounds, so one that has been made can seem unstable, most of all where that element is among its competing phases.", "r²SCAN can give a metal moments that are too large, or that the real one lacks, and can choose the wrong order."], "caution": "The crystal's structure or ground state is in some doubt; see the notes after the results.", "values": {"mean_charges_e": {"Cr": -1.6, "Al": 0.72, "Si": -1.72}, "charges_of_unlike_sites_e": {"Cr": {"from": -1.66, "to": -1.48}, "Al1": {"from": 0.72, "to": 0.8}, "Al2": 0.71}, "mean_basin_volumes_Å3": {"Cr": 19.2, "Al": 12.8, "Si": 18.2}}, "structure": {"cell": {"a": 7.517, "c": 7.788}, "sites": [["Cr", "6h", 0.1165, 0.233, 0.25], ["Al", "6h", 0.4569, 0.9138, 0.25], ["Al", "12k", 0.2017, 0.4034, 0.5628], ["Si", "2a", 0, 0, 0]], "relaxed_in": "r²SCAN", "starting_structure": "a calculated one from the Materials Project"}, "ground_state": {"method": "r²SCAN", "program": "our DFT code", "energy_above_hull_meV_per_atom": 45, "magnetic_order": "ferrimagnetic", "kind_of_order_is_decided_in_this_method": false}, "notes_on_the_results": {"notes": ["The remaining notes are on the crystal's structure and ground state.", "The magnetic order is undecided, since the lowest states are too close to rank with confidence.", "In its magnetic order, a distortion strains the crystal by up to 0.4% and shifts atoms by up to 0.02 Å, which is averaged out in the structure that is given."]}, "run_times": {"this_property": ["Our DFT code, r²SCAN single point with Bader charges (26 atoms, 240 k-points, spin-polarised): 98 s on 16 vCPUs (AMD EPYC)."]}}